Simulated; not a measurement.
{"material": "amorphous SiO₂/largely crystalline HfO₂ with an oxide layer of 75% Rb and 25% Mg", "family": "dipole layers between amorphous silica and largely crystalline hafnia", "design": {"dopant": "Rb", "codopant": "Mg", "share": 25}, "added_cations_1e14_per_cm2": {"Mg": 1.81, "Rb": 5.44}, "method": "Learned potentials made this structure. NEP89 quenched the two films, and PET-MAD relaxed them, and then, with every mass set to 25 u, melted the middle of the stack at 5000 K, held it at 3200 K for 4.5 ps, cooled it to 1400 K in 9 ps and then to 100 K, and relaxed it. r²SCAN at 500 eV (PAW, Γ point, dipole correction) then relaxed it for up to 12 steps, towards 0.12 eV/Å. Atoms tagged 0 stayed where the potentials put them, and those tagged 2 moved as one body. The undoped stacks' and crystalline oxides' values were calculated beforehand in the DFT code, with the same PAW files. A threshold shift is the vacuum step of a blank, which is the same stack with a layer of HfO₂, less this stack's.", "check_against_measurements": "This method missed its check: for six elements, differences between mean shifts were 0.32 V off, where 0.25 was allowed and predicting no change gives 0.44. That supports a large change's direction, and not its size. The other quantities are unchecked. No measured shift was compared for Rb.", "limits": "There is no silicon channel, gate metal or fixed charge, and the layer was put at the interface by hand. The potentials have no explicit long-range electrostatics. PET-MAD's energies favour large dipoles more than r²SCAN's do, so it probably exaggerates differences between layers. The slab's free faces can set its gap. The melt's height is fixed by an assumed volume for each oxide, which the added thickness mostly repeats.", "note": "This is one small glass. Its step scatters from glass to glass by 0.6 to 1.2 V, depending on the layer, so only the mean of many is a prediction. A state's shares are as the DFT code divides it among the atoms, and another division would give other shares.", "zero_of_the_shifts": "The blank only adds HfO₂ to HfO₂, which should shift nothing, yet its vacuum step lies 0.26 ± 0.05 V from that of the stack with no layer, for an unknown cause. So the zero of these shifts is unsure by about that much, and those from the blank were mostly more negative than the measured ones.", "threshold_shift_of_all_cells_V": {"mean": -1.719, "standard_error": 0.12, "cells": 122, "mean_from_the_stack_with_no_layer": -1.463}, "r2SCAN": {"vacuum_step_hafnia_less_silica_eV": 0.834, "slab_gap_eV": 3.128, "highest_filled_state_shares": {"Si": 0.0, "O": 0.94, "Hf": 0.05, "Rb": 0.0, "Mg": 0.0}, "lowest_empty_state_shares": {"Si": 0.25, "O": 0.7, "Hf": 0.0, "Rb": 0.05, "Mg": 0.0}, "threshold_shift_V": -2.528, "largest_force_left_eV_per_angstrom": 0.103, "dopants": {"Mg": {"effective_coordination_number": 4.17, "oxygen_bond_angstrom": 2.023, "share_of_its_oxygens_on_Si": 0.62, "share_of_its_oxygens_on_Hf": 0.62}, "Rb": {"effective_coordination_number": 5.87, "oxygen_bond_angstrom": 2.915, "share_of_its_oxygens_on_Si": 0.74, "share_of_its_oxygens_on_Hf": 0.39}}, "Si_O_Si_bridges": 43, "oxygens_on_one_Si": 10, "O_O_bonds": 0}, "structure_from_the_learned_potentials": {"cell_angstrom": [10.5, 10.5, 29.0], "elements": "Si O O O O O Si O O O O O Si Si O Si O O O Si O O O Si O Si Si Si O O Si Si O Si Si Si O O O Si Si O Si O O Si O O O O O Si O Si O O O O Si O Si O Si O O O O O O O O O O O O O O O Hf Hf O O O O O Hf Hf Hf Hf O O O O O O O Hf O Hf Hf O Hf O Hf Hf O O O O O Hf O O O O O O Hf O O O Hf O O Hf Hf O Hf O O Hf O Hf Hf O Hf O O O O O O Hf Hf Rb O Mg O O O Rb Rb Mg Rb O Rb Rb", "tags": "1101111100111111100001001000011101100010000010000010101010100010111001111112221212212121112122112122222122211121121221121211111222122122111222111111111111111", "positions_angstrom": [[9.67, 1.635, 11.749], [0.377, 7.029, 12.21], [5.498, 1.942, 7.89], [4.734, 6.578, 15.254], [5.839, 2.039, 11.757], [3.69, 8.119, 9.954], [2.644, 6.967, 9.518], [9.458, 4.904, 12.56], [8.62, 5.064, 6.79], [3.021, 6.167, 8.096], [10.314, 4.155, 14.954], [8.187, 6.958, 11.848], [5.161, 8.464, 10.593], [7.038, 3.095, 12.122], [2.741, 6.908, 13.455], [7.017, 3.272, 15.358], [6.693, 4.614, 11.544], [2.45, 4.68, 5.887], [6.457, 4.384, 8.119], [3.416, 8.642, 6.351], [3.221, 0.674, 7.53], [7.901, 5.9, 9.506], [1.993, 8.897, 7.147], [6.089, 3.212, 7.067], [7.484, 4.731, 16.061], [8.752, 9.887, 7.412], [2.376, 6.126, 6.581], [6.188, 8.374, 7.902], [5.011, 3.895, 6.064], [3.992, 1.397, 9.971], [1.774, 6.202, 12.378], [4.574, 0.987, 11.489], [9.232, 0.253, 6.112], [7.116, 6.088, 10.98], [9.406, 6.523, 12.836], [0.744, 7.982, 7.673], [3.233, 3.182, 7.882], [9.786, 8.64, 7.584], [1.145, 7.572, 9.206], [7.53, 5.58, 7.906], [8.826, 3.444, 6.691], [0.48, 1.343, 7.73], [0.002, 1.269, 6.17], [3.533, 9.895, 5.32], [2.452, 6.065, 10.87], [3.462, 3.5, 6.283], [7.404, 2.807, 6.22], [4.726, 8.61, 7.284], [8.807, 0.345, 8.731], [3.287, 2.171, 5.376], [7.312, 3.204, 13.711], [3.953, 1.818, 8.431], [0.077, 2.516, 12.814], [2.821, 0.724, 5.923], [1.472, 4.683, 12.836], [9.991, 2.781, 5.763], [5.081, 9.842, 11.449], [9.069, 2.975, 8.233], [3.102, 6.86, 15.103], [6.768, 6.92, 7.484], [9.789, 1.638, 8.79], [0.836, 6.633, 6.743], [0.052, 4.018, 13.412], [7.237, 9.408, 7.238], [3.487, 1.146, 12.587], [10.429, 1.823, 10.254], [8.347, 2.538, 11.377], [3.229, 7.18, 5.67], [1.272, 0.677, 5.409], [2.34, 5.696, 15.886], [5.424, 3.299, 15.503], [6.231, 8.769, 9.435], [0.931, 5.383, 19.693], [8.893, 5.398, 20.033], [8.935, 1.812, 19.957], [10.055, 5.306, 23.63], [1.998, 5.312, 23.67], [7.566, 3.564, 21.862], [0.021, 0.149, 19.506], [0.85, 0.056, 23.25], [8.744, 6.995, 17.945], [10.092, 3.555, 21.673], [1.999, 8.805, 23.67], [7.793, 2.041, 16.077], [4.8, 5.318, 23.611], [7.803, 9.021, 18.219], [3.43, 8.81, 22.135], [0.046, 3.524, 19.5], [2.239, 5.339, 18.004], [3.622, 8.804, 20.027], [4.801, 1.817, 23.613], [1.262, 3.661, 17.844], [10.092, 7.058, 21.674], [4.841, 7.062, 21.653], [0.947, 8.792, 19.849], [4.163, 9.772, 17.708], [8.683, 5.313, 22.158], [6.788, 8.912, 16.463], [8.682, 1.813, 22.157], [0.85, 7.058, 23.252], [7.568, 7.065, 21.862], [6.091, 0.066, 23.245], [4.8, 8.815, 23.609], [2.269, 8.762, 18.294], [0.852, 3.557, 23.252], [2.312, 0.058, 21.852], [4.84, 3.561, 21.657], [9.116, 0.093, 17.894], [1.059, 7.156, 17.88], [3.582, 5.316, 20.02], [6.092, 3.564, 23.244], [6.517, 3.304, 18.44], [6.037, 6.455, 17.676], [7.24, 5.315, 23.674], [4.159, 1.766, 19.788], [2.314, 3.561, 21.855], [10.055, 8.814, 23.629], [5.016, 8.102, 16.716], [4.017, 4.269, 17.785], [2.002, 1.807, 23.669], [3.68, 7.125, 18.042], [6.092, 7.065, 23.242], [6.204, 5.298, 19.923], [9.063, 3.685, 18.065], [4.993, 6.885, 19.586], [7.64, 5.2, 18.446], [1.317, 10.418, 17.878], [3.432, 1.81, 22.138], [7.243, 1.817, 23.68], [7.564, 0.067, 21.863], [4.854, 3.682, 19.514], [7.24, 8.816, 23.675], [3.43, 5.312, 22.137], [4.937, 10.375, 19.497], [2.312, 7.06, 21.85], [8.682, 8.816, 22.156], [8.904, 8.798, 19.968], [1.004, 1.814, 19.842], [6.66, 0.403, 18.656], [4.839, 0.063, 21.656], [10.06, 1.807, 23.626], [10.09, 0.054, 21.67], [10.243, 7.072, 19.509], [7.944, 1.88, 18.143], [3.986, 3.75, 13.322], [9.509, 0.19, 12.298], [5.265, 5.016, 16.421], [5.753, 7.026, 11.144], [3.075, 8.364, 15.732], [6.147, 8.555, 19.343], [7.571, 9.459, 13.789], [0.02, 1.461, 15.759], [9.246, 5.605, 15.732], [0.052, 4.724, 9.883], [9.222, 6.961, 14.334], [3.253, 1.797, 16.786], [1.605, 9.74, 12.63]]}, "structure_after_r2SCAN": {"cell_angstrom": [10.5, 10.5, 29.0], "elements": "Si O O O O O Si O O O O O Si Si O Si O O O Si O O O Si O Si Si Si O O Si Si O Si Si Si O O O Si Si O Si O O Si O O O O O Si O Si O O O O Si O Si O Si O O O O O O O O O O O O O O O Hf Hf O O O O O Hf Hf Hf Hf O O O O O O O Hf O Hf Hf O Hf O Hf Hf O O O O O Hf O O O O O O Hf O O O Hf O O Hf Hf O Hf O O Hf O Hf Hf O Hf O O O O O O Hf Hf Rb O Mg O O O Rb Rb Mg Rb O Rb Rb", "tags": "1101111100111111100001001000011101100010000010000010101010100010111001111112221212212121112122112122222122211121121221121211111222122122111222111111111111111", "positions_angstrom": [[9.686, 1.594, 11.68], [0.323, 7.015, 12.077], [5.498, 1.942, 7.89], [4.734, 6.405, 14.981], [5.805, 1.968, 11.684], [3.666, 8.102, 9.93], [2.623, 6.957, 9.503], [9.358, 4.938, 12.462], [8.62, 5.064, 6.79], [3.021, 6.167, 8.096], [10.226, 4.259, 14.87], [8.104, 6.986, 11.785], [5.136, 8.408, 10.583], [7.046, 2.995, 11.971], [2.71, 6.83, 13.292], [7.028, 3.058, 15.127], [6.688, 4.532, 11.429], [2.45, 4.68, 5.887], [6.457, 4.384, 8.119], [3.416, 8.642, 6.351], [3.221, 0.674, 7.53], [7.914, 5.886, 9.484], [1.993, 8.897, 7.147], [6.089, 3.212, 7.067], [7.475, 4.478, 15.871], [8.752, 9.887, 7.412], [2.376, 6.126, 6.581], [6.188, 8.374, 7.902], [5.011, 3.895, 6.064], [3.961, 1.376, 9.961], [1.695, 6.157, 12.261], [4.531, 0.914, 11.475], [9.232, 0.253, 6.112], [7.087, 6.042, 10.945], [9.349, 6.561, 12.747], [0.744, 7.982, 7.673], [3.233, 3.182, 7.882], [9.786, 8.64, 7.584], [1.131, 7.568, 9.195], [7.53, 5.58, 7.906], [8.826, 3.444, 6.691], [0.48, 1.343, 7.73], [0.002, 1.269, 6.17], [3.533, 9.895, 5.32], [2.418, 5.984, 10.779], [3.462, 3.5, 6.283], [7.404, 2.807, 6.22], [4.726, 8.61, 7.284], [8.807, 0.345, 8.731], [3.287, 2.171, 5.376], [7.449, 3.06, 13.517], [3.953, 1.818, 8.431], [-0.048, 2.532, 12.787], [2.821, 0.724, 5.923], [1.354, 4.645, 12.69], [9.991, 2.781, 5.763], [5.058, 9.786, 11.431], [9.069, 2.975, 8.233], [3.094, 6.627, 14.917], [6.768, 6.92, 7.484], [9.789, 1.638, 8.79], [0.836, 6.633, 6.743], [-0.067, 4.052, 13.341], [7.237, 9.408, 7.238], [3.454, 1.057, 12.586], [10.49, 1.838, 10.216], [8.322, 2.402, 11.187], [3.229, 7.18, 5.67], [1.272, 0.677, 5.409], [2.43, 5.346, 15.586], [5.428, 3.097, 15.136], [6.215, 8.74, 9.436], [0.909, 5.045, 19.41], [8.862, 5.049, 19.711], [8.902, 1.436, 19.658], [10.001, 4.944, 23.316], [1.944, 4.95, 23.356], [7.512, 3.201, 21.548], [0.001, -0.191, 19.199], [0.796, -0.306, 22.936], [8.744, 6.607, 17.577], [10.039, 3.193, 21.359], [1.945, 8.443, 23.356], [7.725, 1.749, 15.788], [4.746, 4.956, 23.298], [7.781, 8.731, 17.934], [3.377, 8.448, 21.821], [0.015, 3.182, 19.227], [2.227, 4.994, 17.744], [3.571, 8.465, 19.706], [4.747, 1.455, 23.299], [1.266, 3.313, 17.57], [10.038, 6.695, 21.36], [4.787, 6.7, 21.339], [0.893, 8.436, 19.494], [4.132, 9.493, 17.403], [8.629, 4.951, 21.844], [6.803, 8.599, 16.166], [8.629, 1.451, 21.843], [0.797, 6.696, 22.938], [7.514, 6.703, 21.548], [6.037, -0.296, 22.931], [4.746, 8.453, 23.295], [2.226, 8.43, 17.93], [0.798, 3.195, 22.938], [2.258, -0.304, 21.538], [4.786, 3.199, 21.343], [9.093, -0.234, 17.57], [1.02, 6.78, 17.54], [3.532, 4.951, 19.691], [6.039, 3.202, 22.931], [6.48, 2.925, 18.146], [6.014, 6.11, 17.397], [7.186, 4.953, 23.36], [4.118, 1.411, 19.458], [2.261, 3.199, 21.541], [10.002, 8.452, 23.315], [5.048, 7.817, 16.524], [4.008, 3.918, 17.472], [1.948, 1.445, 23.356], [3.65, 6.782, 17.753], [6.039, 6.703, 22.928], [6.158, 4.928, 19.623], [9.047, 3.288, 17.79], [4.944, 6.515, 19.297], [7.589, 4.82, 18.152], [1.288, 10.097, 17.547], [3.378, 1.448, 21.824], [7.189, 1.455, 23.366], [7.51, -0.295, 21.549], [4.811, 3.318, 19.206], [7.186, 8.454, 23.362], [3.377, 4.95, 21.823], [4.88, 10.032, 19.207], [2.258, 6.698, 21.536], [8.628, 8.454, 21.842], [8.838, 8.41, 19.643], [0.971, 1.466, 19.545], [6.648, 0.041, 18.409], [4.785, -0.299, 21.342], [10.006, 1.445, 23.312], [10.037, -0.308, 21.357], [10.218, 6.711, 19.193], [7.913, 1.524, 17.862], [3.919, 3.759, 13.067], [9.598, 0.135, 12.197], [5.199, 4.761, 16.13], [5.69, 6.93, 11.059], [2.965, 8.091, 15.603], [6.039, 8.195, 18.89], [7.603, 9.72, 13.819], [0.073, 1.632, 15.73], [9.141, 5.714, 15.682], [0.018, 4.711, 9.87], [9.207, 7.035, 14.232], [3.384, 1.461, 16.363], [1.554, 9.66, 13.245]]}, "run_times": ["melt and quench of 2 cells with the learned potential PET-MAD, 64 runs (157 atoms): 2,213 to 6,063 s each on 4 vCPUs (AMD EPYC, Intel Xeon).", "r²SCAN relaxation, 122 runs (157 atoms): 121 to 1,077 s each on 16 vCPUs (AMD EPYC, Intel Xeon).", "HSE06 single point, 4 runs (157 atoms): 434 to 821 s each on 16 vCPUs (AMD EPYC, Intel Xeon)."]}